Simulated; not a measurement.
{"material": "amorphous Si₆₉Zr₂₄B₇ oxynitride with 50% N", "nominal_atomic_percent": {"B": 2.72, "N": 30.56, "O": 30.56, "Si": 26.83, "Zr": 9.33}, "how_its_cells_were_made": "The learned potential PET-MAD-S 1.6 cooled 6 melts of about 100 atoms (starting temperature 3800 to 4400 K) at 110 to 120 K/ps, with its pressure corrected to DFT's, to 45% of their starting temperature, and then to 300 K in a few ps. VASP, in r²SCAN+rVV10 without spin, then relaxed each glass's atoms and volume at 0 K. Springs kept the hot anions from pairing. So fast a quench leaves more disorder than a real glass has, and the composition may really crystallise or unmix.", "cell": "Number 3 of 6. One cell's values scatter about the glass's.", "atoms_in_the_cell": {"B": 2, "N": 30, "O": 30, "Si": 27, "Zr": 9}, "structure": {"method": "A learned potential's quench, last relaxed in r²SCAN+rVV10 by our DFT code.", "cubic_cell_side_angstrom": 10.459, "positions_angstrom": {"B": [[5.68, 2.66, 5.16], [8.59, 6.94, 8.74]], "N": [[2.36, 6.37, 2.32], [8.49, 7.26, 10.28], [4.81, 1.52, 8.13], [7.48, 6.09, 8.29], [1.98, 2.46, 0.53], [8.53, 4.0, 10.12], [1.61, 6.79, 7.15], [10.12, 5.35, 0.95], [8.06, 10.16, 6.33], [6.82, 7.62, 6.23], [1.33, 1.34, 3.23], [10.01, 1.71, 9.7], [5.94, 7.24, 0.4], [0.63, 7.81, 0.41], [3.23, 4.46, 7.62], [9.74, 2.76, 1.97], [6.64, 9.42, 9.51], [4.7, 5.18, 2.92], [8.26, 5.19, 5.74], [2.16, 3.77, 2.86], [0.54, 9.45, 6.72], [1.92, 1.67, 7.95], [9.32, 7.64, 5.21], [3.94, 7.87, 5.6], [5.47, 4.23, 9.16], [7.19, 1.96, 8.84], [0.9, 4.06, 9.29], [4.36, 2.89, 5.72], [3.01, 0.38, 6.06], [2.89, 5.37, 5.13]], "O": [[3.77, 1.41, 2.37], [0.21, 4.0, 5.68], [6.48, 1.64, 5.66], [4.14, 10.27, 0.2], [4.53, 8.61, 2.86], [9.97, 6.09, 8.66], [5.53, 5.26, 6.31], [5.47, 9.73, 5.03], [4.43, 6.76, 8.58], [9.3, 7.14, 2.65], [6.31, 3.45, 4.19], [7.09, 6.16, 3.69], [2.28, 9.4, 8.54], [8.04, 1.07, 1.01], [9.36, 4.77, 3.38], [10.35, 0.07, 1.41], [7.69, 9.04, 1.66], [8.98, 8.1, 7.92], [8.94, 2.29, 5.18], [1.94, 9.21, 2.42], [5.88, 0.39, 2.18], [9.19, 3.32, 7.63], [1.62, 7.92, 4.72], [10.41, 9.76, 4.02], [5.26, 2.22, 0.34], [3.34, 5.23, 10.34], [3.26, 7.89, 0.48], [5.04, 9.29, 7.51], [7.26, 4.47, 1.85], [8.0, 0.46, 3.62]], "Si": [[9.61, 1.41, 0.89], [1.95, 7.84, 1.43], [3.05, 5.17, 3.4], [7.22, 8.38, 0.23], [8.31, 8.46, 6.37], [1.85, 10.45, 7.27], [7.42, 0.1, 2.15], [4.76, 0.91, 1.15], [8.72, 6.3, 4.08], [9.94, 4.87, 9.76], [8.94, 4.23, 1.72], [4.08, 4.52, 6.14], [8.66, 2.63, 9.05], [3.6, 1.72, 6.97], [4.1, 5.22, 8.89], [6.3, 4.78, 3.25], [5.38, 8.51, 6.12], [0.23, 8.69, 5.2], [9.05, 3.75, 6.08], [2.38, 2.17, 2.16], [7.88, 0.92, 5.15], [1.22, 2.3, 9.45], [5.6, 2.53, 9.23], [6.99, 5.94, 6.65], [9.72, 7.06, 1.07], [2.56, 6.99, 5.74], [0.75, 10.3, 2.75]], "Zr": [[1.8, 4.64, 0.86], [4.57, 8.68, 9.44], [6.58, 0.23, 7.9], [4.57, 7.03, 1.86], [3.62, 9.55, 4.36], [6.8, 5.44, 10.07], [0.7, 8.12, 8.43], [0.24, 3.0, 3.78], [1.24, 4.81, 7.32]]}}, "density": {"method": "The volume that VASP's r²SCAN+rVV10 gave after the learned potential's quench.", "known_error": "It was 4% from the measured density (root mean square) in 45 oxide glasses and dense films.", "g_per_cm3": 3.63}, "thermal_conductivity": {"method": "Calculated by the harmonic theory of Allen and Feldman, in r²SCAN+rVV10 without spin, by our plane-wave PAW DFT code. That relaxed the cell's atoms again at its volume, to 0.003 eV/Å, and found its force constants by perturbation theory, at 500 eV and Γ. They were interpolated to 4×4×4 wavevectors, with the long-ranged forces of the Born charges. A mode's diffusivity sums its couplings to the others by the heat flux, and we gave that sum's delta function a Gaussian's standard deviation of 1.6 meV, which is four spacings of the lower half of the modes. The modes have Bose–Einstein statistics, and the structure is frozen at every temperature. Anharmonicity, the long free paths of sound waves, any electrons' heat and a film's interfaces are left out.", "known_error": "It usually reads low, and it failed its check on films. For about 55 bulk oxide glasses at room temperature, it gave a median 0.8 of the measured value, and 0.65 to 1.1 for eight in ten. About a quarter of those were measured as diffusivities, which we multiplied by our own heat capacities. For 19 oxide and nitride films the median was 0.8 too, but that range was 0.5 to 1.6, and it predicted the changes between one laboratory's films no better than assuming none. In–Zn and In–Ga–Zn oxides read 0.45 to 0.75, and no oxide of Hf or Zr could be checked. Other temperatures are nearly unchecked, and the cold values can be much lower still, as Si₃N₄'s was at 100 K.", "at_300_k_w_per_m_k": 0.977, "along_x_y_and_z_at_300_k_w_per_m_k": [0.973, 1.01, 0.951], "by_temperature_w_per_m_k": {"100 K": 0.396, "150 K": 0.605, "200 K": 0.765, "250 K": 0.885, "300 K": 0.977, "400 K": 1.1, "500 K": 1.18, "600 K": 1.23}}, "dielectric_response": {"method": "Perturbation theory in r²SCAN+rVV10 by our DFT code, on a shifted 2×2×2 mesh, with the ions' part from the harmonic modes at Γ. One soft mode can dominate that part in a cell.", "known_error": "These weren't themselves checked against measurements. In 356 oxide cells both constants were a median 2% above those of a method in VASP, whose static constant erred by about 25% against measured oxides. That one was 1.6 to 1.8 times too high for five of nine films with much La or Zr, and only 0.4 to 0.6 of the four highest measured constants, those of Nb₂O₅, SrTa₂O₆, LaLuO₃ and a bismuth borate.", "electronic_dielectric_constant": 3.99, "static_dielectric_constant": 10.3, "mean_born_charges_e": {"B": 2.39, "N": -2.5, "O": -2.08, "Si": 3.41, "Zr": 4.51}}, "run_times": ["r²SCAN+rVV10 relaxation, perturbation theory with a field and Allen–Feldman sums in our DFT code (98 atoms): 350 s on 16 vCPUs (AMD EPYC)."]}